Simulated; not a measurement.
{"formula": "CsBCl3", "space_group": "Pnnm", "property": "orbital make-up of the electronic states", "method": {"name": "r²SCAN+rVV10, with Löwdin's projections of the states", "program": "our DFT code", "known_error": "In our tests on 61 crystals, our DFT code and VASP agreed within 0.05 eV on a centre and 1 point on a share nine times in ten, but another choice of orbitals often changes a share by 10 to 60% of itself, and typically moves a centre by 0.1 eV, or by 0.3 for an early metal's d and 0.7 for a metal's p."}, "notes": ["Our DFT code projects the states on free atoms' orbitals, made orthogonal by Löwdin's method, and our own script averages over energy, so counts and shares are approximate.", "A shell's centre is the mean energy of the middle 80% of its filled states, over all its element's atoms, and its marks are the means around their 10% and 90% points. Its count includes its share of the bonds, so a formally empty shell has one too.", "Energies are from the valence-band top, and states are counted down to −17 eV. A shell may have gaps between its marks, so its centre is a mean and needn't be a level. Weight in a distant band can pull a mark far out, and the centre too.", "The shares of the highest filled and the lowest empty state are means over any states that are degenerate with them. Those within 0.3 eV can differ, since a flatter band nearby can outweigh that state.", "The empty d shell of Cs isn't projected on, so the other atoms' shares take in part of that weight.", "These states are calculated without spin–orbit coupling, which would split Cs 5p.", "The remaining notes are on the crystal's structure and ground state.", "The gap of a halide in r²SCAN+rVV10 is typically 25 to 35% too narrow, by our tests."], "caution": "Some of these results are doubtful; see the notes after them.", "values": {"filled_shells": {"Cs 5p": {"electrons_per_atom": 6.0, "centre_eV": -6.7, "lower_mark_eV": -6.8, "upper_mark_eV": -6.1}, "B 2p": {"electrons_per_atom": 2.2, "centre_eV": null, "lower_mark_eV": null, "upper_mark_eV": -0.8}, "Cl 3p": {"electrons_per_atom": 5.4, "centre_eV": -2.42, "lower_mark_eV": -5.2, "upper_mark_eV": -1.1}}, "shares_within_0.3_eV_of_the_valence_band_top_percent": {"Cl 3p": 59, "B 2p": 29, "the rest": 11}, "shares_within_0.3_eV_of_the_conduction_band_bottom_percent": {"B 2p": 33, "Cl 3p": 20, "the rest": 47}, "shares_of_the_highest_filled_state_percent": {"Cl 3p": 59, "B 2p": 30, "the rest": 11}, "shares_of_the_lowest_empty_state_percent": {"B 2p": 41, "Cl 3p": 20, "the rest": 39}}, "structure": {"cell": {"a": 7.44, "b": 10.137, "c": 7.055}, "sites": [["Cs", "4g", 0.0207, 0.2441, 0], ["B", "4g", 0.4042, 0.546, 0], ["Cl", "4g", 0.4571, 0.7295, 0], ["Cl", "8h", 0.2397, 0.01, 0.2832]], "relaxed_in": "r²SCAN+rVV10", "starting_structure": "a calculated one from the Alexandria database"}, "ground_state": {"method": "r²SCAN+rVV10", "program": "our DFT code", "energy_above_hull_meV_per_atom": 14, "magnetic_order": "none"}, "notes_on_the_results": {"notes": ["Part of B 2p lies far down, among the s bands, which pull its lower mark down to −15.0 eV, and can pull its centre too, which comes out at −6.24 eV, so neither is given as a value.", "The highest energy at which Cs 5p holds most of the states is −6.52 eV, and the next band begins 0.40 eV above that.", "The rest of the states lies in shells that aren't named, such as most elements' outer s, or in no orbital, as between the atoms. At the conduction-band bottom it is so large that the named shells are a poor description. Most metals' empty p shells aren't projected on, so their neighbours' counts and shares take in part of that weight."]}, "run_times": {"this_property": ["Our DFT code, r²SCAN+rVV10 single point with density of states (20 atoms, 48 k-points, 384-point k-mesh for the density of states): 47 s on 16 vCPUs (Intel Xeon)."]}}